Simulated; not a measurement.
{"formula": "Li4CuTeO6", "space_group": "C2", "property": "relaxed structure and formation energy", "method": {"name": "r²SCAN", "program": "dft", "known_error": "On oxides and halides in our tests, it missed measured formation enthalpies by 0.07 eV per atom and volumes by 1% on average. Its competing phases and elements may have used any of our builds. Put on one zero, their energies agreed within 0.13 meV per atom in nine of ten, but about one magnetic run in fifty ended in another state."}, "notes": ["A learned potential took the relaxation's first steps, and DFT finished it. No distortion of lower symmetry was looked for, except any that an order of spins or orbitals brings, so the crystal may be unstable against one.", "The values with spin–orbit coupling rest on a further run, with no atom moved and the spins started along c. All the others leave it out.", "The hull is built from a list of measured and predicted phases of these elements, in the same method. Most of those were relaxed by a learned potential and then loosely by DFT, which in a few left the potential's cell as it was.", "In our tests the cohesive energies of 22 transition metals missed by 0.4 eV per atom on average, and a compound carries its elements' errors in proportion.", "A label such as Li1 counts that element's sites, in the structure's order.", "The formation energy is relative to bcc Li, fcc Cu, trigonal Te and O₂ molecules.", "Our list of phases has no other structure of this formula, so none was compared.", "Its gap is called direct or indirect in the zone of the magnetic cell, which is twice as large as the crystal's primitive cell and folds its bands.", "r²SCAN can choose the wrong magnetic order, or give one to a crystal that really has none."], "caution": "Some of these results are doubtful; see the notes after them.", "values": {"formation_energy_eV_per_atom": -1.709, "energy_above_hull_meV_per_atom": 9, "cohesive_energy_eV_per_atom": 4.17, "band_gap_eV": 1.35, "gap_is_direct": false, "least_direct_gap_eV": 1.4, "density_g_per_cm3": 4.68, "volume_Å3_per_atom": 9.31, "magnetic_order": "antiferromagnetic", "kind_of_order_is_decided_in_this_method": true, "net_moment_μB_per_formula_unit": 0.0, "formation_energy_with_spin_orbit_eV_per_atom": -1.703, "band_gap_with_spin_orbit_eV": 1.34, "dimensions_of_bonding": 3, "is_polar": true, "nearest_neighbours_Å": {"Te–O": 1.9, "Cu–O": 1.99, "Li–O": 2.03}, "neighbours": {"Li1 and Li4": "6 O at 2.03 to 2.31 Å [LiO₆ octahedron, uneven bonds, angles 78 to 100°]", "Li2": "6 O (2 at 2.03, 2 at 2.09 and 2 at 2.51 Å) [LiO₆ octahedron, uneven bonds, angles 83 to 98°]", "Li3": "6 O (2 at 2.10, 2 at 2.11 and 2 at 2.15 Å) [LiO₆ octahedron, angles 80 to 95°]", "Cu": "6 O (2 at 1.99, 2 at 2.01 and 2 at 2.36 Å) [CuO₆ octahedron, uneven bonds, angles 78 to 98°]", "Te": "6 O (2 at 1.90 and 4 at 1.95 Å) [TeO₆ octahedron, angles 86 to 94°]", "O1": "1 Te at 1.95 Å, 1 Cu at 2.01 Å and 4 Li at 2.09 to 2.31 Å", "O2": "1 Te at 1.90 Å, 4 Li (1 at 2.03, 1 at 2.09 and 2 at 2.10 Å) and 1 Cu at 2.36 Å", "O3": "1 Te at 1.95 Å, 1 Cu at 1.99 Å and 4 Li (3 at 2.03 to 2.22 and 1 at 2.51 Å)"}, "shortest_distances_of_other_pairs_Å": {"Li–Li": 2.79, "Li–Cu": 2.87}, "lowest_mixture_of_other_formulas": [{"formula": "Li4TeO5", "space_group": "P-1", "share_of_atoms": 0.833, "formation_energy_eV_per_atom": -1.907, "structure_is_from": "the Materials Project"}, {"formula": "CuO", "space_group": "C2/c", "share_of_atoms": 0.167, "formation_energy_eV_per_atom": -0.771, "structure_is_from": "the Materials Project"}], "energy_above_that_mixture_meV_per_atom": 9}, "structure": {"cell": {"a": 5.368, "b": 8.675, "c": 5.254, "beta": 114.04}, "sites": [["Li", "2a", 0, 0, 0], ["Li", "2a", 0, 0.322, 0], ["Li", "2a", 0, 0.6504, 0], ["Li", "2b", 0, 0.4848, 0.5], ["Cu", "2b", 0, 0.1541, 0.5], ["Te", "2b", 0, 0.8161, 0.5], ["O", "4c", 0.2207, 0.9805, 0.7371], ["O", "4c", 0.2254, 0.6663, 0.7548], ["O", "4c", 0.2316, 0.8163, 0.295]], "relaxed_in": "r²SCAN", "before_relaxation": {"source": "a calculated one from the Open Quantum Materials Database", "space_group": "C2", "cell": {"a": 5.291, "b": 8.723, "c": 5.189, "beta": 112.68}, "sites": [["Li", "2a", 0, 0, 0], ["Li", "2a", 0, 0.3201, 0], ["Li", "2a", 0, 0.6493, 0], ["Li", "2b", 0, 0.4867, 0.5], ["Cu", "2b", 0, 0.1543, 0.5], ["Te", "2b", 0, 0.8167, 0.5], ["O", "4c", 0.2234, 0.9811, 0.7391], ["O", "4c", 0.2262, 0.6657, 0.7548], ["O", "4c", 0.2362, 0.8175, 0.286]]}}, "notes_on_the_results": {"notes": ["Through their 6 O, Li1 to Li3 each share edges with 8 Li, 2 Cu and 2 Te, and corners with 2 Li (Li–O–Li 164 to 172°), 2 Cu and 2 Te. Through its 6 O, Li4 shares edges with 6 Li, 3 Cu and 3 Te, and corners with 6 Li (Li–O–Li 164 to 172°). Through its 6 O, Cu shares edges with 9 Li and 3 Te, and corners with 6 Li. Through its 6 O, Te shares edges with 9 Li and 3 Cu, and corners with 6 Li.", "Without a U, the gap in r²SCAN of a compound with moments on an open d shell can be several times too narrow."]}, "run_times": {"relaxation_and_ground_state": ["The learned potential PET-MAD, first guess at the structure, which DFT may not use (12 atoms): 12 s on 4 vCPUs (AMD EPYC).", "r²SCAN single point, 7 runs: from 6 s (12 atoms, 63 k-points, light settings) to 21 s (12 atoms, 84 k-points, spin-polarised) on 4 vCPUs, summing to 1.7 min.", "r²SCAN single point, 4 runs (spin-polarised): from 4 s (24 atoms, 32 k-points, light settings) to 16 s (24 atoms, 196 k-points) on 16 vCPUs, summing to 32 s.", "r²SCAN relaxation (12 atoms, 84 k-points, spin-polarised, 6 steps): 6 s on 16 vCPUs (AMD EPYC).", "r²SCAN single point with band energies, 3 runs (24 atoms, spin-polarised): from 12 s (32 k-points, bands at 12 k-points) to 20 s (196 k-points, bands at 32 k-points) on 16 vCPUs, summing to 50 s.", "r²SCAN+SOC single point with band energies (24 atoms, 32 k-points, bands at 12 k-points): 31 s on 16 vCPUs (Intel Xeon).", "Together these used 39 vCPU-minutes."]}}